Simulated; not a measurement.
{"formula": "Nb6Rh5Ir", "space_group": "Immm", "property": "relaxed structure and formation energy", "method": {"name": "r²SCAN", "program": "dft", "known_error": "On alloys and other crystals with few anions or none in our tests, it missed measured formation enthalpies by 0.05 eV per atom and volumes by 1.5% on average. Its competing phases and elements may have used any of our builds. Put on one zero, their energies agreed within 0.13 meV per atom in nine of ten, but about one magnetic run in fifty ended in another state."}, "notes": ["A learned potential took the relaxation's first steps, and DFT finished it. No distortion of lower symmetry was looked for, except any that an order of spins or orbitals brings, so the crystal may be unstable against one.", "The values with spin–orbit coupling rest on a further run, with no atom moved. All the others leave it out.", "The hull is built from a list of measured and predicted phases of these elements, in the same method. Most of those were relaxed by a learned potential and then loosely by DFT, which in a few left the potential's cell as it was.", "In our tests the cohesive energies of 22 transition metals missed by 0.4 eV per atom on average, and a compound carries its elements' errors in proportion.", "The states at the Fermi level are averaged over about 0.1 eV.", "A label such as Nb1 counts that element's sites, in the structure's order.", "The formation energy is relative to bcc Nb, fcc Rh and fcc Ir.", "Our list of phases has no other structure of this formula, so none was compared."], "values": {"formation_energy_eV_per_atom": -0.478, "energy_above_hull_meV_per_atom": 29, "cohesive_energy_eV_per_atom": 6.55, "band_gap_eV": 0.0, "states_at_fermi_level_per_eV_per_atom": 0.79, "unenhanced_sommerfeld_coefficient_mJ_per_K2_per_mol_of_atoms": 1.86, "density_g_per_cm3": 11.17, "volume_Å3_per_atom": 15.66, "magnetic_order": "none", "formation_energy_with_spin_orbit_eV_per_atom": -0.477, "band_gap_with_spin_orbit_eV": 0.0, "states_at_fermi_level_with_spin_orbit_per_eV_per_atom": 0.79, "dimensions_of_bonding": 3, "is_polar": false, "nearest_neighbours_Å": {"Nb–Rh": 2.78, "Nb–Ir": 2.79}, "neighbours": {"Nb1": "2 Ir at 2.79 Å, 6 Rh at 2.79 Å and 4 Nb at 2.85 Å [cuboctahedron]", "Nb2": "7 Rh (1 at 2.78 and 6 at 2.79 Å), 1 Ir at 2.79 Å and 4 Nb (2 at 2.85 and 2 at 2.86 Å) [cuboctahedron]", "Rh1": "8 Nb at 2.79 Å and 4 Rh at 2.85 Å [cuboctahedron]", "Rh2": "8 Nb at 2.79 Å and 4 Rh at 2.85 Å [cuboctahedron]", "Rh3": "8 Nb (2 at 2.78 and 6 at 2.79 Å), 2 Rh at 2.85 Å and 2 Ir at 2.86 Å [cuboctahedron]", "Ir": "8 Nb at 2.79 Å and 4 Rh at 2.86 Å [cuboctahedron]"}, "lowest_mixture_of_other_formulas": [{"formula": "NbRh3", "space_group": "P6_3/mmc", "share_of_atoms": 0.467, "formation_energy_eV_per_atom": -0.582, "structure_is_from": "the Materials Project"}, {"formula": "Nb3Ir", "space_group": "Pm-3n", "share_of_atoms": 0.333, "formation_energy_eV_per_atom": -0.487, "structure_is_from": "the Materials Project"}, {"formula": "Nb2Rh", "space_group": "P4_2/mnm", "share_of_atoms": 0.2, "formation_energy_eV_per_atom": -0.365, "structure_is_from": "Alexandria"}], "energy_above_that_mixture_meV_per_atom": 29}, "structure": {"cell": {"a": 4.035, "b": 7.699, "c": 12.096}, "sites": [["Nb", "4g", 0, 0.2503, 0], ["Nb", "8l", 0, 0.2499, 0.3335], ["Rh", "2b", 0, 0.5, 0.5], ["Rh", "4i", 0, 0, 0.1668], ["Rh", "4j", 0.5, 0, 0.3327], ["Ir", "2c", 0.5, 0.5, 0]], "relaxed_in": "r²SCAN", "before_relaxation": {"source": "a calculated one from the Alexandria database", "space_group": "Immm", "cell": {"a": 4.049, "b": 7.756, "c": 12.27}, "sites": [["Nb", "4g", 0, 0.2506, 0], ["Nb", "8l", 0, 0.2498, 0.3336], ["Rh", "2b", 0, 0.5, 0.5], ["Rh", "4i", 0, 0, 0.1668], ["Rh", "4j", 0.5, 0, 0.3329], ["Ir", "2c", 0.5, 0.5, 0]]}}, "notes_on_the_results": {"notes": ["No lower state came from starting with parallel or opposed spins."]}, "run_times": {"relaxation_and_ground_state": ["The learned potential PET-MAD, first guess at the structure, which DFT may not use (12 atoms): 11 s on 4 vCPUs (AMD EPYC).", "r²SCAN single point, 9 runs (12 atoms): from 13 s (192 k-points, light settings) to 39 s (189 k-points, spin-polarised, light settings) on 4 vCPUs (Intel Xeon), summing to 3.9 min.", "r²SCAN single point, 3 runs: from 9 s (12 atoms, 540 k-points) to 19 s (24 atoms, 96 k-points, spin-polarised, light settings) on 16 vCPUs (AMD EPYC), summing to 45 s.", "r²SCAN relaxation, 2 runs (12 atoms): 7 s (189 k-points, 5 steps) and 16 s (540 k-points, 4 steps) on 16 vCPUs (AMD EPYC).", "r²SCAN single point with band energies (12 atoms, 288 k-points, bands at 193 k-points): 14 s on 16 vCPUs (AMD EPYC).", "r²SCAN single point with density of states (12 atoms, 128 k-points, 1,024-point k-mesh for the density of states): 11 s on 16 vCPUs (AMD EPYC).", "r²SCAN+SOC single point with density of states (12 atoms, 128 k-points, 1,024-point k-mesh for the density of states): 31 s on 16 vCPUs (AMD EPYC).", "Together these used 49 vCPU-minutes."]}}